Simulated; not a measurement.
{"formula": "Ba2MgAg3Bi4", "space_group": "P-4m2", "property": "phonon-limited electrical resistivity", "method": {"name": "An attempt at harmonic phonons and their coupling to the electrons by linear response in PBEsol, with spin–orbit coupling", "program": "dft", "known_error": "In our tests on 16 heavy metals it gave 0.6 to 1.3 times the measured resistivities, and typically 0.85 times."}, "notes": ["The second relaxation and the linear response have no dispersion forces.", "The second relaxation has no spin–orbit coupling.", "It's in PBEsol since we don't run r²SCAN's linear response with spin–orbit coupling."], "values": {"resistivity_300K_microohm_cm": null}, "structure": {"cell": {"a": 4.925, "c": 12.104}, "sites": [["Ba", "2g", 0, 0.5, 0.2562], ["Mg", "1a", 0, 0, 0], ["Ag", "1b", 0.5, 0.5, 0], ["Ag", "2g", 0, 0.5, 0.6326], ["Bi", "1c", 0.5, 0.5, 0.5], ["Bi", "1d", 0, 0, 0.5], ["Bi", "2g", 0, 0.5, 0.8641]], "relaxed_in": "r²SCAN+rVV10", "starting_structure": "a calculated one from the Alexandria database"}, "ground_state": {"method": "r²SCAN+rVV10", "program": "dft", "energy_above_hull_meV_per_atom": 23, "magnetic_order": "none"}, "notes_on_the_results": {"notes": ["No value is given. In PBEsol it has an imaginary harmonic phonon, of 1.8i meV at Γ, which is small enough to be an error of the meshes or the functional. Over the two modes of that frequency, Bi has 42% of the atoms' mean square displacement, Ag 34% and Mg 21%. That displacement is 100% in the plane of a and b. Of the mean square motion between Bi and its nearest neighbours (Ag and Mg), 1% is along the bonds and the rest across them. No larger mesh was tried, by our limits on a calculation's memory and time. For the linear response, the crystal was first relaxed again in PBEsol, where its volume is 1.7% smaller."]}, "run_times": {"this_property": ["PBEsol single point, 2 runs (10 atoms): 10 s (32 k-points) and 28 s (294 k-points) on 4 vCPUs (Intel Xeon).", "PBEsol relaxation (10 atoms, 128 k-points, 5 steps): 28 s on 4 vCPUs (Intel Xeon).", "PBEsol+SOC DFPT electron–phonon coupling with its ground state, Boltzmann resistivity and Eliashberg equations, completed despite an imaginary phonon (10 atoms, 243 k-points, 9-point q-mesh, 4,608-point fine k- and q-mesh): 75 min on 60 vCPUs (Intel Xeon).", "Together these used 75 vCPU-hours."]}}